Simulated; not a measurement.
{"formula": "Sr3LaV4O12", "space_group": "I4/m", "property": "magnetic ground state among collinear orders", "method": {"name": "r²SCAN+U (U = 1 eV on V)", "program": "dft", "known_error": "On oxides and halides with a U in our tests, it told rightly whether a magnet has a net moment or is an antiferromagnet in 158 of 184, missed measured ordered moments by 0.3 μB on average, and gave an order to 10 of 11 that really have none. Its competing phases and elements may have used any of our builds. Put on one zero, their energies agreed within 0.13 meV per atom in nine of ten, but about one magnetic run in fifty ended in another state."}, "notes": ["The moments are spins alone, and a site's is that within a sphere whose radius is about 0.4 of its atom's shortest bond.", "A label such as O2 counts that element's sites, in the structure's order.", "A U can give moments to a compound with one d electron that really has none, as it does the metal SrVO₃, and VO₂, whose ions really pair.", "With a U, an order of the d orbitals can distort a crystal far more than it really does."], "caution": "Some of these results are doubtful; see the notes after them.", "values": {"magnetic_order": "antiferromagnetic", "kind_of_order_is_decided_in_this_method": true, "net_moment_μB_per_formula_unit": 0.0, "site_moments_μB": {"V": [0.94, -0.94], "O2": [0.04, -0.04]}, "list_of_orders": [{"order": "the ground state's order (spins opposed in none of the V–V pairs at 3.84 Å, all at 3.87 Å, none at 3.90 Å and all at 6.70 Å)", "energy_meV_per_magnetic_atom": -22}, {"order": "spins opposed in half of the V–V pairs at 3.84 Å, half at 3.87 Å, half at 3.90 Å and half at 6.70 Å", "energy_meV_per_magnetic_atom": -17.6}, {"order": "spins opposed in half of the V–V pairs at 3.84 Å, half at 3.87 Å, half at 3.90 Å and none at 6.70 Å", "energy_meV_per_magnetic_atom": -4.6}, {"order": "parallel spins", "energy_meV_per_magnetic_atom": 0}, {"order": "spins opposed in all of the V–V pairs at 3.84 Å, all at 3.87 Å, all at 3.90 Å and all at 6.70 Å", "energy_meV_per_magnetic_atom": 27}]}, "structure": {"cell": {"a": 7.68, "c": 7.854}, "sites": [["Sr", "2a", 0, 0, 0], ["Sr", "4c", 0, 0.5, 0], ["La", "2b", 0, 0, 0.5], ["V", "8f", 0.25, 0.25, 0.25], ["O", "8h", 0.2624, 0.2644, 0], ["O", "16i", 0.0065, 0.2479, 0.243]], "relaxed_in": "r²SCAN+U (U = 1 eV on V)", "starting_structure": "a guess, made by putting other elements into another crystal's structure, and relaxing or resizing it with learned potentials"}, "ground_state": {"method": "r²SCAN+U", "program": "dft", "energy_above_hull_meV_per_atom": 0}, "notes_on_the_results": {"notes": ["By their coarse meshes of k-points, the list's energies can be several meV off.", "The crystal's relaxation began in space group Im-3m with 20 atoms in the primitive cell, and didn't keep that symmetry.", "Spins are parallel out to 3.84 Å, and opposed in all of the V–V pairs at 3.93 Å and in none at 5.43 Å. The spins form alternating (001) layers, 3.9 Å apart. In the usual cubic axes of the undistorted crystal, they are (100) layers. The pairs that O bridges at over 140° are V–O–V at 3.84 Å (177°), all parallel; and V–O–V at 3.93 Å (171°), all opposed.", "This is the lowest state found from 19 collinear starts. The list's distances and energies, per V, are from rougher runs with fewer k-points, on the structure relaxed from parallel spins. With the two compared states relaxed and with the full k-points, this state lies 63 meV per V below parallel spins. The list leaves out further states, from +2.6 up.", "This order ends lower than in the list, after a relaxation that strains the crystal by up to 1.5% and shifts atoms by up to 0.14 Å.", "The electrons with a U may settle in several states, and this is the lowest that a search found in this cell. The orbitals with a U have less symmetry than the starting structure, and the atoms were free to follow. A run that starts from free atoms' orbitals, with high parallel spins, ends instead in another metallic state. That lies 10 meV per atom above the lowest state that a search of the orbitals finds, with both on a starting guess that a learned potential had relaxed and DFT hadn't.", "The crystal comes out as a metal with its U, which suits insulators: a U favours moments, and an order of charges or orbitals that would open a gap can be missed."]}}